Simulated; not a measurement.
{"formula": "Cs2Sr2NpO6", "space_group": "C2/m", "property": "electric field gradients and quadrupole couplings", "method": {"name": "r²SCAN+U (U = 1 eV on Np)", "program": "dft", "known_error": "In our tests on 74 crystals, none a known magnet or with a U, 83 quadrupole couplings lay typically 10% from the measured ones, but small ones can be far off, and in four salts with nearly degenerate d orbitals Fe's Mössbauer splittings were mostly 1.6 to 3 times too large."}, "notes": ["The gradients are for atoms at rest. Vzz is the tensor's principal value of largest size. A coupling is the size of eQVzz/h, for the isotope's tabulated quadrupole moment Q (Stone, IAEA, INDC(NDS)-0833, 2021). A site's number counts its element's sites in the structure's order.", "Spin–orbit coupling is left out, which can move the gradients at and beside Np. In our tests it moved some heavy elements' by next to nothing, and Bi's in Bi₂Se₃ by over half.", "The gradients are those of the magnetic state, whose order, uneven filling of the orbitals or slight distortion can give a site a gradient or an asymmetry that the structure's symmetry forbids. Where it makes a site's atoms differ, the largest is given. An NQR line leaves out the hyperfine field of that order, which would split it.", "The remaining notes are on the crystal's structure and ground state.", "The ground state's moments on neptunium are the spins alone, without the orbital moments that spin–orbit coupling brings. The real moments on neptunium, and their order, may be quite different, or they may vanish.", "With spin–orbit coupling a gap in r²SCAN+U is usually too narrow, so it needn't be nearer the real one than the gap without.", "r²SCAN+U can choose the wrong magnetic order, or give one to a crystal that really has none."], "caution": "The crystal's structure or ground state is in some doubt; see the notes after the results.", "structure": {"cell": {"a": 6.348, "b": 10.736, "c": 7.222, "beta": 106.92}, "sites": [["Cs", "4g", 0, 0.1707, 0], ["Sr", "4h", 0, 0.3363, 0.5], ["Np", "2c", 0, 0, 0.5], ["O", "4i", 0.2198, 0, 0.3341], ["O", "8j", 0.1915, 0.1434, 0.6601]], "relaxed_in": "r²SCAN+U (U = 1 eV on Np)", "starting_structure": "a calculated one from the Alexandria database"}, "values": {"sites": {"Cs": {"Vzz_1e21_V_per_m2": -16.2, "asymmetry": 0.16, "isotope": "133Cs", "quadrupole_coupling_size_MHz": 1.34, "highest_NQR_line_MHz": 0.287}, "Sr": {"Vzz_1e21_V_per_m2": 9.06, "asymmetry": 0.13, "isotope": "87Sr", "quadrupole_coupling_size_MHz": 66.8, "highest_NQR_line_MHz": 11.1}, "Np": {"Vzz_1e21_V_per_m2": null}, "O1": {"Vzz_1e21_V_per_m2": 2.49, "asymmetry": 0.16, "Vzz_axis": "towards a neighbouring Np", "isotope": "17O", "quadrupole_coupling_size_MHz": 1.54, "highest_NQR_line_MHz": 0.461}, "O2": {"Vzz_1e21_V_per_m2": 2.68, "asymmetry": 0.11, "Vzz_axis": "towards a neighbouring Np", "isotope": "17O", "quadrupole_coupling_size_MHz": 1.66, "highest_NQR_line_MHz": 0.497}}}, "ground_state": {"method": "r²SCAN+U", "program": "dft", "energy_above_hull_meV_per_atom": 22, "magnetic_order": "ferromagnetic", "kind_of_order_is_decided_in_this_method": false}, "notes_on_the_results": {"notes": ["In 10²¹ V/m², Vzz comes out as +32.8 (asymmetry 0.26) at Np. That isn't given as a value, since the f shell may be partly filled, and this calculation can't be relied on for which of its orbitals are filled.", "By Löwdin's projections, O1's p orbital along the axis of Vzz holds 1.54 electrons, and the two across it 1.64 each on average; O2's p orbital along the axis of Vzz holds 1.53 electrons, and the two across it 1.65 each on average. These counts move charge from anions to cations, so they compare only between sites with like neighbours, and to about 0.03 electron. In our tests an imbalance of under 0.2 electron followed the gradient poorly.", "The remaining notes are on the crystal's structure and ground state.", "The magnetic order is undecided, since the lowest states are too close to rank with confidence.", "The electrons with a U may settle in several states, and this is the lowest that a search found in this cell."]}, "run_times": {"this_property": ["r²SCAN+U single point with electric field gradients (11 atoms, 192 k-points, spin-polarised): 42 s on 16 vCPUs (Intel Xeon).", "r²SCAN+U single point (11 atoms, 192 k-points, spin-polarised): 34 s on 16 vCPUs (Intel Xeon).", "Together these used 20 vCPU-minutes."]}}